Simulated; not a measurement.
{"formula": "Sr", "space_group": "Fm-3m", "property": "relaxed structure and ground state", "method": {"name": "r²SCANh", "program": "dft", "in_general": "The crystal is relaxed with density functional theory in a plane-wave PAW code, using r²SCANh, a hybrid of r²SCAN with a tenth of exact exchange, with spin. DFT starts from a learned potential's guess (PET-MAD or PET-OMat) where that lies near the starting structure, and from the starting structure too where the guess goes far. A few collinear magnetic orders are tried wherever a moment survives, and the relaxation keeps the starting symmetry unless such an order lowers it. All this is at 0 K, for perfectly ordered crystals, without zero-point energy, spin–orbit coupling, a Hubbard U or long-range dispersion forces. Here r²SCAN relaxes each crystal first and searches its magnetic orders. r²SCANh then relaxes it again on a coarser k-mesh, and its energy is corrected to the usual mesh by the change that r²SCAN shows between the two. That leaves an error of about 2 meV per atom in an insulator, and up to 20 in a metal. Where both functionals give a crystal no moments and a gap of over 0.15 eV, and r²SCAN shows that the coarser mesh displaces its structure, that is corrected in the same way."}, "notes": ["r²SCANh began from r²SCAN's result, and ran on a coarser k-mesh. Its energy is corrected to the usual mesh by the change that r²SCAN shows between the two, which in a metal leaves it uncertain by 5 to 20 meV per atom."], "structure": {"cell": {"a": 6.132}, "sites": [["Sr", "4a", 0, 0, 0]], "relaxed_in": "r²SCANh", "starting_structure": "a measured one from the Crystallography Open Database", "before_relaxation": {"space_group": "Fm-3m", "cell": {"a": 6.085}, "sites": [["Sr", "4a", 0, 0, 0]]}}, "values": {"volume_Å3_per_atom": 57.65, "density_g_per_cm3": 2.52, "formation_energy_eV_per_atom": 0.0, "band_gap_eV": 0.0, "magnetic_order": "ferromagnetic", "net_spin_moment_μB_per_formula_unit": 0.16, "largest_atomic_spin_moment_μB": 0.04}, "measured": ["Measured at an unlisted temperature: a = 6.085 Å (Wyckoff, Crystal Structures, volume 1, 1963; COD 9008484). The relaxed volume is 2.3% larger."], "notes_on_the_results": {"notes": ["Relaxed Sr: space group Fm-3m, 1 atom in the primitive cell, 57.65 Å³ per atom, 2.52 g/cm³", "Neighbours: Sr has 12 Sr at 4.34 Å [cuboctahedron].", "Formation energy: 0.000 eV per atom, from fcc Sr (space group Fm-3m, ferromagnetic in the lowest state that our search found in r²SCANh, unlike the real metal; the moments lower it by about 15 meV per atom).", "Magnetism: ferromagnetic, with a net moment of 0.16 μB per formula unit (μ₀M = 0.033 T). The moments within atomic spheres, whose radii are about 0.4 of each atom's shortest bond and so grow with it, are Sr 0.04 μB. This order is the lowest that a search in r²SCAN found from two collinear starts. In r²SCAN itself, the best order with opposed spins lies 8.7 meV per Sr above parallel spins.", "r²SCAN had relaxed the crystal to 57.20 Å³ per atom.", "Band gap (r²SCANh): none, so it is a metal."]}, "run_times": {"this_calculation": ["r²SCAN single point, 5 runs (1 atom): from 4 s (1,024 k-points, light settings) to 13 s (15×15×15 k-mesh, spin-polarised) on 4 vCPUs, summing to 35 s.", "r²SCAN relaxation, 4 runs (1 atom): from 8 s (15×15×15 k-mesh, 4 steps) to 16 s (15×15×15 k-mesh, spin-polarised, 2 steps) on 4 vCPUs (Intel Xeon), summing to 50 s.", "r²SCANh single point, 2 runs (1 atom, 9×9×9 k-mesh): 9 s and 20 s (spin-polarised) on 16 vCPUs (AMD EPYC).", "r²SCANh relaxation (1 atom, 9×9×9 k-mesh, spin-polarised, 4 steps): 56 s on 16 vCPUs (AMD EPYC).", "Together these used 28 vCPU-minutes."]}}